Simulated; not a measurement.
{"formula": "MgNb4Se8", "space_group": "C2/m", "property": "orbital make-up of the electronic states", "method": {"name": "r²SCAN, with Löwdin's projections of the states", "program": "our DFT code", "known_error": "In our tests on 61 crystals, our DFT code and VASP agreed within 0.05 eV on a centre and 1 point on a share nine times in ten, but another choice of orbitals often changes a share by 10 to 60% of itself, and typically moves a centre by 0.1 eV, or by 0.3 for an early metal's d and 0.7 for a metal's p."}, "notes": ["Our DFT code projects the states on free atoms' orbitals, made orthogonal by Löwdin's method, and our own script averages over energy, so counts and shares are approximate.", "A shell's centre is the mean energy of the middle 80% of its filled states, over all its element's atoms, and its marks are the means around their 10% and 90% points. Its count includes its share of the bonds, so a formally empty shell has one too.", "Energies are from the Fermi level, and states are counted down to −17 eV. A shell may have gaps between its marks, so its centre is a mean and needn't be a level. Weight in a distant band can pull a mark far out, and the centre too.", "Densities of states are of both spins, and are converged to about 5%, except beside narrow peaks and in dips. Those at the Fermi level are averaged over about 0.1 eV, so beside a steep edge they take in its tail.", "The rest of the states lies in shells that aren't named, such as most elements' outer s, or in no orbital, as between the atoms. Most metals' empty p shells aren't projected on, so their neighbours' counts and shares take in part of that weight.", "These states are calculated without spin–orbit coupling, which would split Se 4p.", "The remaining notes are on the crystal's structure and ground state.", "r²SCAN can give a metal moments that are too large, or that the real one lacks, and can choose the wrong order."], "caution": "The crystal's structure or ground state is in some doubt; see the notes after the results.", "values": {"filled_shells": {"Nb 4d": {"electrons_per_atom": 4.0, "centre_eV": -2.72, "lower_mark_eV": null, "upper_mark_eV": -0.4}, "Se 4p": {"electrons_per_atom": 4.5, "centre_eV": -3.1, "lower_mark_eV": -5.0, "upper_mark_eV": -1.2}}, "states_at_the_fermi_level_per_eV_per_atom": 0.04, "mean_states_per_eV_per_atom_in_ranges_from_the_fermi_level": {"−1.5 to 0 eV": 0.5, "−0.3 to 0 eV": 0.38, "0 to 0.3 eV": 0.073, "0 to 1.5 eV": 0.34}, "shares_at_the_fermi_level_percent": {"Nb 4d": 73, "Se 4p": 23, "the rest": 3}, "states_at_the_fermi_level_per_eV_per_atom_of_its_element": {"Nb 4d": 0.095, "Se 4p": 0.015}}, "structure": {"cell": {"a": 12.346, "b": 7.238, "c": 8.698, "beta": 131.65}, "sites": [["Mg", "2a", 0, 0, 0], ["Nb", "4h", 0, 0.2988, 0.5], ["Nb", "4i", 0.2798, 0, 0.5087], ["Se", "4i", 0.011, 0, 0.7053], ["Se", "4i", 0.4461, 0, 0.2111], ["Se", "8j", 0.2174, 0.2538, 0.2535]], "relaxed_in": "r²SCAN", "starting_structure": "a calculated one from the Alexandria database"}, "ground_state": {"method": "r²SCAN", "program": "our DFT code", "energy_above_hull_meV_per_atom": 58, "magnetic_order": "antiferromagnetic"}, "notes_on_the_results": {"notes": ["Part of Nb 4d lies far down, among the s bands, which pull its lower mark down to −7.7 eV, so that isn't given as a value.", "Within 1.5 eV of the Fermi level the density of states, per eV and atom and averaged over about 0.1 eV, is highest (1.03) at −0.45 eV. It stays above half of that from −0.68 to −0.18 eV. Within 1.5 eV of the Fermi level it is lowest (0.031) at +0.05 eV.", "The remaining notes are on the crystal's structure and ground state.", "The ground state's bands, in r²SCAN, touch or overlap only slightly, and that functional can close a real gap."]}, "run_times": {"this_property": ["Our DFT code, r²SCAN single point with density of states (26 atoms, 108 k-points, 605-point k-mesh for the density of states, spin-polarised): 3.0 min on 16 vCPUs (AMD EPYC)."]}}